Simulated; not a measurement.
{"formula": "Sr7Hf(BO3)6", "space_group": "R-3", "property": "point defect", "of": {"defect": "interstitial O"}, "method": {"name": "r²SCAN supercell at one k-point, searched from several starting structures in PBEsol, corrected for its size, and set against HSE06's band edges", "program": "VASP 6.6.1, with our DFT code for the band edges and the permittivity, and pydefect 0.10.1 for the correction"}, "notes": ["Charges from 0 to −2 were calculated, in a supercell of 64 atoms whose images lie 9.6 Å apart. There, at one mean-value k-point, away from Γ, VASP relaxed nine defect structures with PBEsol, and then, with r²SCAN, the best at each charge that the defect held. A relaxation stops, often at its first step in the second functional, once it is predicted to gain under 4 meV more in the first or 8 meV in the second, and that gain is counted. One that runs out of steps may have up to 50 meV left. The size correction (after Kumagai and Oba) uses a static permittivity of 10.5 to 11.1 by axis.", "The remaining notes are on the crystal's structure and ground state.", "The gap in r²SCAN is typically 20 to 30% too narrow, by our tests."], "caution": "Some of these results are doubtful; see the notes after them.", "structure": {"cell": {"a": 12.497, "c": 9.413}, "sites": [["Sr", "3a", 0, 0, 0], ["Sr", "18f", 0.0406, 0.4628, 0.316], ["Hf", "3b", 0, 0, 0.5], ["B", "18f", 0.0553, 0.1988, 0.2429], ["O", "18f", 0.0067, 0.7428, 0.7992], ["O", "18f", 0.0399, 0.1561, 0.3844], ["O", "18f", 0.0475, 0.8669, 0.1581]], "relaxed_in": "r²SCAN", "starting_structure": "a calculated one from the Materials Cloud three-dimensional crystals database, as copied in the data set Massive Atomic Diversity"}, "values": {"host_band_gap_eV": 6.12, "stable_charges": [0, -1, -2], "further_charges_may_be_stable": true, "transition_levels": [{"charges": "0/-1", "above_valence_band_eV": 2.19, "below_conduction_band_eV": 3.93}, {"charges": "-1/-2", "above_valence_band_eV": 2.69, "below_conduction_band_eV": 3.44}], "formation_energy_with_fermi_level_at_valence_band_top_eV": {"0": 2.31, "-1": 4.51, "-2": 7.19}, "formation_energy_with_fermi_level_in_mid_gap_eV": 1.07, "growth_for_these_energies": {"favours_the_defect": "most", "chemical_potentials_from_elements_at_0_K_eV": {"O": -1.1}, "in_equilibrium_with": ["O₂ gas at 1000 K and 1 bar"]}, "opposite_growth": {"chemical_potentials_from_elements_at_0_K_eV": {"O": -4.42}, "in_equilibrium_with": ["solid Sr₃(BO₃)₂ from the Materials Project", "solid HfB₂ from the Materials Project", "solid SrHfO₃ from the Materials Project"], "adds_to_formation_energy_eV": 3.32}, "unpaired_electrons": {"0": 0, "-1": 1, "-2": 0}, "capture_of_a_carrier": {"charge_before": -1, "captures": "electron", "zero_phonon_line_eV": 3.44, "relaxation_energy_eV": 2.01, "mean_phonon_energy_meV": null, "huang_rhys_factor": null, "classical_barrier_to_nonradiative_capture_eV": null, "emission_peak_if_radiative_eV": 1.43, "emission_width_at_300_K_eV": 0.94}}, "ground_state": {"method": "r²SCAN", "program": "our DFT code", "energy_above_hull_meV_per_atom": 0, "magnetic_order": "none"}, "notes_on_the_results": {"notes": ["Aligned by the mean electrostatic potential, HSE06's valence-band top lies 0.83 eV below r²SCAN's, and its conduction-band bottom 0.30 eV above r²SCAN's, whose gap is 4.99 eV with the supercell's settings. These values leave out spin–orbit coupling, which hardly changes the ground state's gap. Unless it is said below, a deep level stays put while those edges move, so its depth changes by that edge's shift.", "At a charge of −2, it has 1 B at 1.53 Å and 1 Hf at 2.10 Å, and one O atom has moved 1.7 Å away from it. At a charge of −1, with one unpaired electron and 90% of the atoms' spin on two O, it has 1 B at 1.48 Å, and one O atom has moved 1.1 Å away from it. At a charge of 0, it has 1 O at 1.53 Å and 1 B at 1.54 Å, and one O atom has moved 0.8 Å away from it.", "From its element at 0 K, whatever else that would form, it costs 1.10 eV less.", "At a charge of −1 the defect can capture an electron from the conduction-band bottom, which frees 3.44 eV. The atoms then rearrange, by 25.9 amu^½ Å in mass-weighted distance, and give 2.01 eV to phonons, so the emission peaks at 1.43 eV. Of that relaxation, 0.41 eV is the correction for the cell's size, mostly for the ions' polarisation beyond it. The motion and its forces are only those within the cell. An atom moves by 1.5 Å or more, so that distance is too long if a like site lies nearer. By the forces that set off that motion, the phonons' mean energy is 70 meV, and so the Huang–Rhys factor is 29. That makes the band 0.88 eV wide at half its height in the cold, and 0.94 eV at 300 K. The two states' parabolas cross 0.26 eV up, which is the classical barrier to capture without light. Any error in HSE06's gap passes into these energies. One pair of parabolas doesn't describe so long a move, so the phonons' energy, the Huang–Rhys factor and the barrier can't be trusted. The electron is taken from its band's edge, though by this method it first traps itself in this crystal, by 0.88 eV, which would lower the zero-phonon line by as much. In our tests in GaN, this method's emission peaks were 0.15 to 0.9 eV too low.", "No run was made at a positive charge, since the search stops where PBEsol shows no level of the defect's own for more holes, so such a state isn't ruled out.", "O₂ is taken as no richer than at 1000 K and 1 bar, and all else is at 0 K. With the Fermi level less than 2.53 eV below the conduction-band bottom its energy is below zero, so it would form until it had pushed the Fermi level back.", "Each charge's spin was chosen at a k-point that splits degenerate levels, and in PBEsol unless another came close there, so a higher one may be the true one. Only its likeliest places were calculated, so a lower one may have been missed. Only the nearest neighbours are listed, so longer bonds may be left out. HSE06 often makes so wide a gap too narrow, by a few tenths of an eV or, in the widest, by over 2 eV, so levels may lie further from one edge or both than is given, and one just inside the true gap may be missed. The edges' error also passes into the formation energies of charged states, and of those with a shallow or localised carrier."], "on_the_method": {"known_error": "This sort of defect wasn't checked systematically, but donors' levels deeper than 0.1 eV were 0.4 eV from measured ones on average, and anion vacancies' 0.6 eV; formation energies were 0.5 eV off for Schottky and Frenkel pairs, nearly all in halides, and a like calculation of neutral oxygen vacancies was 0.8 eV off."}}, "run_times": {"this_property": ["Our DFT code, HSE06 single point with band energies (32 atoms, 3×3×3 k-mesh, bands at 1 k-point): 1.9 min on 16 vCPUs (AMD EPYC).", "Our DFT code, r²SCAN single point with band energies (32 atoms, 54 k-points, bands at 4 k-points): 10 s on 16 vCPUs (AMD EPYC).", "Our DFT code, r²SCAN DFPT Γ-point phonons, permittivity and Born charges with their ground state (32 atoms, 3×3×3 k-mesh, further k-points of its own for the field's response): 76 s on 16 vCPUs (AMD EPYC).", "pydefect, finite-size charge corrections, 9 runs: 2 to 3 s each on 4 vCPUs, summing to 22 s.", "Its runs, timed or not, include those on the perfect crystal, and any on an element, but not those behind its hull of competing phases."]}}